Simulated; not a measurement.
{"material": "amorphous SiO₂/largely crystalline HfO₂ with an oxide layer of Ce, at 10.9×10¹⁴ cations/cm²", "family": "thinner and thicker dipole layers between amorphous silica and largely crystalline hafnia", "design": {"dopant": "Ce", "codopant": null, "share": 50, "cations": 12}, "added_cations_1e14_per_cm2": {"Ce": 10.88}, "method": "Learned potentials made this structure. NEP89 quenched the two films, and PET-MAD relaxed them, and then, with every mass set to 25 u, melted the middle of the stack at 5000 K, held it at 3200 K for 4.5 ps, cooled it to 1400 K in 9 ps and then to 100 K, and relaxed it. r²SCAN at 500 eV (PAW, Γ point, dipole correction) then relaxed it for up to 12 steps, towards 0.12 eV/Å. Atoms tagged 0 stayed where the potentials put them, and those tagged 2 moved as one body. The undoped stacks' and crystalline oxides' values were calculated beforehand in the DFT code, with the same PAW files. A threshold shift is the vacuum step of a blank, which is the same stack with a layer of HfO₂, less this stack's. The blank's layer has as many cations as this one. What HSE06 adds to the blank is taken from a blank with eight. No cell was tested for whether bonds still join the silica to the hafnia.", "check_against_measurements": "At this dose the method failed its check. With La, Al and Y, mean shifts from the blank were 0.37 V off, where predicting no shift gives 0.29, though the three came out in the measured order. From the stack with no layer, which wasn't the check's zero, they were 0.20 V off. The measured values were interpolated or scaled from other doses, and the other elements and quantities are unchecked at this one. No measured shift was compared for Ce.", "limits": "There is no silicon channel, gate metal or fixed charge, and the layer was put at the interface by hand. The potentials have no explicit long-range electrostatics. PET-MAD's energies favour large dipoles more than r²SCAN's do, so it probably exaggerates differences between layers. The slab's free faces can set its gap. The melt's height is fixed by an assumed volume for each oxide, which the added thickness mostly repeats.", "note": "This is one small glass. Its step scatters from glass to glass by 0.6 to 1.2 V, depending on the layer, so only the mean of many is a prediction. A state's shares are as the DFT code divides it among the atoms, and another division would give other shares.", "zero_of_the_shifts": "The blank only adds HfO₂ to HfO₂, which should shift nothing, yet its vacuum step lies 0.41 ± 0.05 V from that of the stack with no layer, for an unknown cause. So the zero of these shifts is unsure by about that much, and those from the blank were mostly more negative than the measured ones.", "threshold_shift_of_all_cells_V": {"mean": -0.742, "standard_error": 0.063, "cells": 125, "mean_from_the_stack_with_no_layer": -0.341}, "r2SCAN": {"vacuum_step_hafnia_less_silica_eV": -1.661, "slab_gap_eV": 1.712, "highest_filled_state_shares": {"O": 0.95, "Si": 0.0, "Hf": 0.05, "Ce": 0.0}, "lowest_empty_state_shares": {"O": 0.04, "Si": 0.0, "Hf": 0.0, "Ce": 0.96}, "threshold_shift_V": 0.191, "largest_force_left_eV_per_angstrom": 0.104, "dopants": {"Ce": {"effective_coordination_number": 5.59, "oxygen_bond_angstrom": 2.256, "share_of_its_oxygens_on_Si": 0.25, "share_of_its_oxygens_on_Hf": 0.39}}, "Si_O_Si_bridges": 45, "oxygens_on_one_Si": 7, "O_O_bonds": 0}, "structure_from_the_learned_potentials": {"cell_angstrom": [10.5, 10.5, 31.0], "elements": "O O O O O Si Si O Si Si Si O Si Si O O O Si O Si Si O O Si Si Si O O O O O Si O O O O O O O O Si O O O Si O O O O O O O O Si O O O Si Si O Si Si Si O Si O Si O O O O O Hf O O O Hf O Hf O O O O O O O Hf O O O Hf Hf O O O O Hf O O O O O O Hf Hf O Hf O Hf O O Hf O O Hf Hf O O Hf O Hf O Hf O Hf O Hf O O Hf O Hf O O Hf O O O O O O O Hf Hf O Ce O O O O O O O Ce O O Ce O Ce O Ce O Ce Ce O O O Ce Ce O O O Ce Ce O Ce O O O O", "tags": "101011000000111100101101001100010011001110100001010111001011010010110110211222221212112212212221212111111112222111222112211211122212121221211211111111111111111111111111111111111111", "positions_angstrom": [[10.222, 7.914, 11.267], [6.463, 9.793, 5.314], [6.345, 7.008, 15.048], [7.145, 3.904, 5.694], [6.209, 7.394, 12.108], [9.322, 0.791, 9.062], [5.062, 9.721, 6.152], [4.737, 3.018, 6.238], [2.286, 0.317, 6.231], [1.471, 7.931, 7.5], [6.609, 5.971, 8.587], [3.157, 4.156, 7.968], [3.173, 5.468, 11.709], [9.242, 4.695, 12.005], [1.217, 8.124, 9.087], [5.706, 4.767, 12.954], [5.326, 6.929, 8.212], [5.747, 4.28, 6.429], [1.645, 9.63, 11.195], [3.699, 2.698, 7.427], [0.523, 8.925, 10.299], [5.029, 2.732, 11.252], [3.79, 0.089, 5.595], [4.745, 3.434, 12.711], [8.681, 3.822, 6.262], [6.807, 9.943, 8.581], [9.935, 10.012, 9.809], [4.61, 5.738, 11.038], [4.597, 8.189, 6.042], [6.177, 4.528, 7.98], [0.676, 4.201, 8.606], [3.987, 2.082, 10.175], [8.748, 3.639, 7.882], [8.982, 10.395, 5.374], [10.306, 5.802, 12.753], [6.884, 5.789, 10.129], [1.889, 9.407, 6.943], [8.011, 6.479, 7.866], [9.777, 2.16, 9.782], [7.688, 0.736, 9.042], [2.15, 4.207, 9.272], [4.516, 2.015, 8.646], [3.725, 0.576, 10.59], [9.978, 0.842, 7.59], [9.97, 1.032, 5.975], [5.452, 10.163, 7.691], [8.366, 7.775, 5.551], [2.55, 2.858, 10.096], [2.732, 6.909, 7.248], [8.128, 0.781, 14.608], [0.962, 0.732, 5.367], [3.624, 4.738, 15.385], [4.162, 8.736, 11.389], [10.163, 7.483, 12.812], [9.45, 2.54, 5.615], [2.49, 1.681, 7.105], [6.219, 9.963, 12.504], [7.912, 9.303, 5.892], [5.797, 8.813, 11.436], [6.436, 9.114, 9.943], [9.066, 6.73, 6.606], [6.207, 5.817, 11.63], [4.341, 6.862, 6.902], [4.889, 5.607, 5.998], [3.155, 9.988, 11.614], [9.337, 5.275, 5.924], [9.754, 3.655, 9.158], [3.14, 0.036, 13.125], [0.046, 7.358, 6.936], [2.183, 5.384, 10.399], [9.434, 4.608, 10.417], [7.828, 9.237, 7.526], [9.577, 9.42, 24.146], [9.048, 3.924, 19.864], [3.983, 4.31, 19.882], [0.19, 0.67, 23.867], [6.909, 7.67, 25.238], [5.757, 2.42, 25.677], [4.318, 2.418, 24.157], [2.949, 9.411, 25.619], [9.35, 9.46, 22.014], [0.505, 5.92, 25.683], [1.655, 9.536, 17.466], [5.758, 5.923, 25.677], [1.432, 9.934, 20.694], [9.085, 2.417, 21.975], [6.909, 4.17, 25.243], [2.948, 5.915, 25.631], [4.033, 2.464, 21.923], [0.191, 4.168, 23.87], [9.574, 2.42, 24.149], [2.866, 0.727, 17.967], [2.912, 0.668, 23.672], [5.438, 4.168, 23.861], [2.949, 2.41, 25.636], [1.462, 2.267, 21.64], [9.576, 5.92, 24.146], [4.045, 5.68, 22.012], [0.505, 2.417, 25.686], [6.963, 4.463, 16.146], [9.198, 0.836, 19.893], [3.966, 2.485, 18.025], [4.269, 8.996, 14.944], [5.117, 2.537, 19.819], [0.085, 2.484, 20.214], [6.309, 3.791, 20.937], [10.36, 5.926, 19.674], [5.439, 7.666, 23.851], [4.32, 5.916, 24.156], [2.915, 7.656, 23.671], [8.196, 2.424, 25.615], [8.235, 7.734, 21.562], [1.148, 1.483, 18.842], [9.733, 4.733, 15.268], [1.657, 7.665, 25.256], [1.656, 4.165, 25.262], [8.165, 4.17, 23.658], [1.235, 3.151, 14.836], [5.375, 5.759, 20.419], [8.165, 0.674, 23.658], [6.906, 0.671, 25.24], [9.475, 5.898, 21.854], [2.736, 0.607, 21.612], [8.196, 9.421, 25.607], [2.803, 4.095, 21.545], [8.598, 7.35, 16.267], [8.044, 0.494, 21.531], [2.913, 4.158, 23.678], [0.506, 9.418, 25.684], [4.322, 9.416, 24.149], [2.723, 6.411, 12.952], [1.658, 0.666, 25.258], [2.343, 7.173, 15.852], [0.193, 7.671, 23.862], [8.064, 4.31, 21.596], [5.758, 9.42, 25.67], [8.197, 5.924, 25.61], [4.17, 9.666, 21.943], [8.167, 7.668, 23.655], [6.935, 6.159, 21.626], [6.792, 9.402, 18.742], [5.436, 0.67, 23.855], [8.068, 4.228, 17.846], [5.215, 9.589, 20.154], [6.396, 0.978, 20.411], [4.92, 3.22, 16.221], [7.832, 5.445, 12.284], [8.719, 7.775, 13.515], [6.827, 5.687, 18.79], [0.638, 8.203, 13.882], [0.217, 0.338, 14.968], [3.107, 0.885, 15.995], [6.992, 9.482, 16.071], [8.004, 5.816, 14.643], [3.213, 4.008, 12.537], [1.269, 7.254, 19.198], [4.284, 6.852, 14.744], [1.124, 4.427, 20.371], [3.008, 7.709, 17.947], [3.85, 0.834, 19.93], [6.759, 7.632, 17.441], [8.874, 2.456, 17.075], [9.67, 2.344, 14.853], [1.416, 5.103, 14.7], [5.937, 1.356, 16.267], [6.88, 9.2, 21.409], [4.114, 9.582, 18.287], [9.036, 9.284, 15.215], [7.577, 0.76, 17.767], [4.724, 6.883, 17.037], [4.841, 7.577, 19.787], [9.314, 9.948, 17.44], [2.114, 9.79, 14.932], [5.724, 0.197, 14.436], [9.173, 7.65, 19.792], [0.092, 9.516, 19.174], [5.009, 2.441, 13.958], [6.564, 2.834, 18.399], [9.349, 3.347, 12.864], [9.737, 5.373, 17.949]]}, "structure_after_r2SCAN": {"cell_angstrom": [10.5, 10.5, 31.0], "elements": "O O O O O Si Si O Si Si Si O Si Si O O O Si O Si Si O O Si Si Si O O O O O Si O O O O O O O O Si O O O Si O O O O O O O O Si O O O Si Si O Si Si Si O Si O Si O O O O O Hf O O O Hf O Hf O O O O O O O Hf O O O Hf Hf O O O O Hf O O O O O O Hf Hf O Hf O Hf O O Hf O O Hf Hf O O Hf O Hf O Hf O Hf O Hf O O Hf O Hf O O Hf O O O O O O O Hf Hf O Ce O O O O O O O Ce O O Ce O Ce O Ce O Ce Ce O O O Ce Ce O O O Ce Ce O Ce O O O O", "tags": "101011000000111100101101001100010011001110100001010111001011010010110110211222221212112212212221212111111112222111222112211211122212121221211211111111111111111111111111111111111111", "positions_angstrom": [[10.181, 7.891, 11.159], [6.463, 9.793, 5.314], [6.231, 7.05, 14.976], [7.145, 3.904, 5.694], [6.186, 7.368, 12.102], [9.32, 0.812, 9.058], [5.062, 9.721, 6.152], [4.737, 3.018, 6.238], [2.286, 0.317, 6.231], [1.471, 7.931, 7.5], [6.609, 5.971, 8.587], [3.157, 4.156, 7.968], [3.114, 5.527, 11.636], [9.203, 4.678, 11.964], [1.253, 8.158, 9.085], [5.601, 4.794, 12.942], [5.326, 6.929, 8.212], [5.747, 4.28, 6.429], [1.628, 9.574, 11.267], [3.699, 2.698, 7.427], [0.526, 8.941, 10.278], [4.945, 2.717, 11.265], [3.79, 0.089, 5.595], [4.627, 3.474, 12.684], [8.681, 3.822, 6.262], [6.807, 9.943, 8.581], [9.962, 10.056, 9.824], [4.57, 5.74, 10.987], [4.597, 8.189, 6.042], [6.177, 4.528, 7.98], [0.676, 4.201, 8.606], [3.935, 2.072, 10.152], [8.748, 3.639, 7.882], [8.982, 10.395, 5.374], [10.221, 5.829, 12.702], [6.87, 5.793, 10.128], [1.889, 9.407, 6.943], [8.011, 6.479, 7.866], [9.774, 2.176, 9.789], [7.688, 0.741, 9.039], [2.143, 4.213, 9.248], [4.516, 2.015, 8.646], [3.641, 0.558, 10.514], [9.978, 0.842, 7.59], [9.97, 1.032, 5.975], [5.452, 10.163, 7.691], [8.366, 7.775, 5.551], [2.514, 2.868, 10.088], [2.732, 6.909, 7.248], [7.998, 0.969, 14.766], [0.962, 0.732, 5.367], [3.522, 4.782, 15.251], [4.181, 8.737, 11.359], [10.058, 7.498, 12.698], [9.45, 2.54, 5.615], [2.49, 1.681, 7.105], [6.197, 9.919, 12.593], [7.912, 9.303, 5.892], [5.815, 8.816, 11.454], [6.46, 9.13, 9.97], [9.066, 6.73, 6.606], [6.154, 5.804, 11.599], [4.341, 6.862, 6.902], [4.889, 5.607, 5.998], [3.157, 9.969, 11.574], [9.337, 5.275, 5.924], [9.753, 3.661, 9.146], [3.218, 0.037, 13.085], [0.046, 7.358, 6.936], [2.148, 5.425, 10.33], [9.402, 4.633, 10.382], [7.828, 9.237, 7.526], [9.369, 9.517, 23.955], [8.869, 4.017, 19.699], [3.799, 4.405, 19.691], [-0.019, 0.768, 23.676], [6.7, 7.767, 25.046], [5.549, 2.517, 25.486], [4.109, 2.516, 23.966], [2.741, 9.509, 25.428], [9.159, 9.553, 21.821], [0.296, 6.018, 25.491], [1.488, 9.592, 17.274], [5.549, 6.021, 25.486], [1.276, 10.048, 20.437], [8.889, 2.504, 21.784], [6.701, 4.268, 25.051], [2.739, 6.012, 25.439], [3.84, 2.557, 21.722], [-0.018, 4.266, 23.679], [9.366, 2.518, 23.958], [2.7, 0.803, 17.786], [2.704, 0.766, 23.48], [5.229, 4.266, 23.67], [2.74, 2.508, 25.444], [1.272, 2.352, 21.423], [9.367, 6.018, 23.954], [3.841, 5.776, 21.82], [0.297, 2.515, 25.495], [6.886, 4.524, 16.002], [9.045, 0.901, 19.698], [3.783, 2.563, 17.848], [4.023, 8.943, 15.0], [4.931, 2.626, 19.658], [-0.088, 2.564, 19.992], [6.122, 3.887, 20.766], [10.191, 6.044, 19.539], [5.23, 7.764, 23.66], [4.112, 6.014, 23.965], [2.706, 7.754, 23.48], [7.988, 2.521, 25.423], [8.03, 7.84, 21.384], [0.994, 1.625, 18.604], [9.681, 4.783, 15.199], [1.449, 7.763, 25.065], [1.447, 4.262, 25.071], [7.957, 4.267, 23.466], [1.173, 3.172, 14.886], [5.185, 5.851, 20.257], [7.956, 0.772, 23.466], [6.698, 0.768, 25.049], [9.288, 6.003, 21.661], [2.548, 0.696, 21.414], [7.988, 9.518, 25.416], [2.611, 4.186, 21.355], [8.478, 7.463, 16.081], [7.878, 0.596, 21.336], [2.704, 4.255, 23.487], [0.298, 9.515, 25.493], [4.114, 9.514, 23.957], [2.656, 6.503, 12.846], [1.449, 0.764, 25.067], [2.143, 7.066, 15.738], [-0.015, 7.768, 23.671], [7.874, 4.408, 21.42], [5.549, 9.517, 25.479], [7.989, 6.021, 25.418], [3.976, 9.762, 21.756], [7.959, 7.765, 23.464], [6.746, 6.251, 21.453], [6.641, 9.502, 18.581], [5.227, 0.768, 23.664], [7.935, 4.326, 17.751], [5.038, 9.682, 19.987], [6.236, 1.078, 20.198], [4.874, 3.369, 16.164], [7.758, 5.35, 12.271], [8.594, 7.822, 13.323], [6.66, 5.801, 18.63], [0.498, 8.216, 13.789], [0.054, 0.335, 14.78], [2.994, 0.841, 15.808], [6.743, 9.531, 15.912], [7.935, 5.911, 14.548], [3.116, 4.081, 12.49], [1.092, 7.359, 19.031], [4.193, 6.831, 14.608], [0.944, 4.518, 20.171], [2.859, 7.772, 17.772], [3.677, 0.921, 19.741], [6.596, 7.726, 17.3], [8.782, 2.572, 17.071], [9.63, 2.411, 14.856], [1.305, 5.151, 14.638], [5.704, 1.39, 16.222], [6.689, 9.304, 21.235], [3.947, 9.653, 18.113], [8.794, 9.405, 14.983], [7.404, 0.856, 17.554], [4.572, 6.84, 16.929], [4.675, 7.673, 19.615], [9.137, 10.025, 17.221], [1.91, 9.754, 14.811], [5.32, 0.208, 14.431], [8.983, 7.766, 19.612], [-0.12, 9.555, 18.956], [4.86, 2.498, 13.944], [6.358, 2.98, 18.22], [9.396, 3.344, 12.818], [9.545, 5.536, 17.813]]}, "run_times": ["melt and quench of 2 cells with the learned potential PET-MAD, 64 runs (180 atoms): 2,544 to 5,465 s each on 4 vCPUs (AMD EPYC, Intel Xeon).", "r²SCAN relaxation, 127 runs (180 atoms): 558 to 12,392 s each on 16 vCPUs (AMD EPYC, Intel Xeon).", "HSE06 single point, 4 runs (180 atoms): 775 to 987 s each on 16 vCPUs (AMD EPYC, Intel Xeon)."]}